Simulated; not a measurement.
{"material": "amorphous In₀.₈Hf₀.₂O₁.₆ on GaN", "family": "amorphous insulators on GaN and silicon carbide", "design": {"channel": "GaN", "host": "In", "guest": "Hf", "share": 0.2, "nitrogen": 0}, "what": "one periodic stack of amorphous In₀.₈Hf₀.₂O₁.₆ and GaN(0001), with two interfaces", "formula": "Ga120Hf9In36H18N120O81", "method": "Quenched from the melt with the learned potential PET-MAD, and partly relaxed in r²SCAN with the channel's inner planes held. The barriers use this stack's line-up, HSE06 edges for the channel, and dielectric-dependent PBE0 edges for the vibrating glass. The channel is two mirrored halves, whose backs are capped with hydrogen and face each other across a gap.", "check_against_measurements": {"summary": "Barriers for holes were compared with 18 photoemission values from three groups, mostly of simple oxides on GaN. A change of insulator within one group's values was 0.63 eV off, against 1.03 eV for predicting no change, but among the metal oxides alone it was hardly better than predicting no change. Barriers for electrons failed the same check (1.6 eV off, no better than no change), and oxynitrides, the interface's own dipole and the other properties are unchecked.", "properties": {"barrier for holes": {"bar": "missed, with an error in a change of 0.63 eV, where 0.5 was allowed and predicting no change gives 1.03", "least_change_taken_as_resolved": "0.65 eV"}}, "failed": {"barrier for electrons": "an error in a change of 1.63 eV, against a bar of 0.50 and 1.60 for predicting no change"}}, "known_limit": "Against 12 measured cases on GaN and SiC, ten of this method's conduction edges were within about 0.8 eV, as often high as low. MgO's was about 3 eV too low, and that of an oxide of Al and Ti 1.5 eV too high. So a change in the barrier for electrons between insulators was no better than predicting none.", "caveats": ["By our own rule, a cell is partly crystallised if its cations' strongest Bragg peak is over half a perfect crystal's. Glassy ones have 0.15 to 0.4 of it, and some lie between.", "The hybrid's gaps of these glasses can miss those of real films by about 2 eV either way. Silica's is 9.9 eV against a measured 8.9 (Afanas'ev and Stesmans, 2000), and MgO's barriers on GaN are 2.3 eV for holes and 0.1 for electrons, against a measured 1.2 and 2.8 (Supardan and colleagues, 2019)."], "quench_ps": 13.8, "partly_crystallised": false, "strongest_bragg_peak_of_the_cations": 0.477, "barriers_ev": {"electrons": -1.287, "holes": 1.321}, "r2scan_gap_at_one_k_point_ev": 1.626, "largest_force_left_ev_angstrom": 0.107, "structure_from_learned_potential": {"lattice_angstrom": [[9.567, 5.524, 0.0], [-9.567, 5.524, 0.0], [0.0, 0.0, 46.912]], "sites_fractional": [["Ga", 0.0031, 0.5027, 0.5981], ["Ga", 0.169, 0.8367, 0.5979], ["Ga", 0.0012, 0.0052, 0.5967], ["Ga", 0.1706, 0.336, 0.5979], ["Ga", 0.3361, 0.6698, 0.5985], ["Ga", 0.3331, 0.1681, 0.5999], ["Ga", 0.5023, 0.5019, 0.5978], ["Ga", 0.6672, 0.8364, 0.5978], ["Ga", 0.5013, 0.0025, 0.5998], ["Ga", 0.6683, 0.335, 0.5978], ["Ga", 0.8382, 0.671, 0.5972], ["Ga", 0.8333, 0.1687, 0.5975], ["N", 0.1697, 0.6692, 0.5846], ["N", 0.3353, 0.002, 0.585], ["N", 0.1693, 0.1706, 0.5839], ["N", 0.3366, 0.5043, 0.5846], ["N", 0.4996, 0.8354, 0.5845], ["N", 0.5017, 0.3352, 0.5846], ["N", 0.6697, 0.6688, 0.5845], ["N", 0.8325, 0.0021, 0.5839], ["N", 0.666, 0.1682, 0.5843], ["N", 0.836, 0.5022, 0.5846], ["N", 0.0029, 0.8367, 0.5837], ["N", 0.0029, 0.3363, 0.5845], ["Ga", 0.1673, 0.6671, 0.5431], ["Ga", 0.334, 0.0007, 0.5435], ["Ga", 0.1677, 0.1674, 0.5428], ["Ga", 0.3338, 0.5008, 0.5429], ["Ga", 0.4997, 0.8339, 0.5432], ["Ga", 0.4998, 0.3331, 0.5432], ["Ga", 0.667, 0.6669, 0.5429], ["Ga", 0.8331, 0.0002, 0.5427], ["Ga", 0.6661, 0.1664, 0.543], ["Ga", 0.8336, 0.5, 0.5429], ["Ga", 0.0006, 0.8337, 0.5426], ["Ga", 0.0004, 0.3337, 0.543], ["N", 0.0, 0.5, 0.5291], ["N", 0.1667, 0.8333, 0.5291], ["N", 0.0, 0.0, 0.5291], ["N", 0.1667, 0.3333, 0.5291], ["N", 0.3333, 0.6667, 0.5291], ["N", 0.3333, 0.1667, 0.5291], ["N", 0.5, 0.5, 0.5291], ["N", 0.6667, 0.8333, 0.5291], ["N", 0.5, 0.0, 0.5291], ["N", 0.6667, 0.3333, 0.5291], ["N", 0.8333, 0.6667, 0.5291], ["N", 0.8333, 0.1667, 0.5291], ["Ga", 0.0, 0.5, 0.4874], ["Ga", 0.1667, 0.8333, 0.4874], ["Ga", 0.0, 0.0, 0.4874], ["Ga", 0.1667, 0.3333, 0.4874], ["Ga", 0.3333, 0.6667, 0.4874], ["Ga", 0.3333, 0.1667, 0.4874], ["Ga", 0.5, 0.5, 0.4874], ["Ga", 0.6667, 0.8333, 0.4874], ["Ga", 0.5, 0.0, 0.4874], ["Ga", 0.6667, 0.3333, 0.4874], ["Ga", 0.8333, 0.6667, 0.4874], ["Ga", 0.8333, 0.1667, 0.4874], ["N", 0.1667, 0.6667, 0.4737], ["N", 0.3333, 1.0, 0.4737], ["N", 0.1667, 0.1667, 0.4737], ["N", 0.3333, 0.5, 0.4737], ["N", 0.5, 0.8333, 0.4737], ["N", 0.5, 0.3333, 0.4737], ["N", 0.6667, 0.6667, 0.4737], ["N", 0.8333, 1.0, 0.4737], ["N", 0.6667, 0.1667, 0.4737], ["N", 0.8333, 0.5, 0.4737], ["N", 0.0, 0.8333, 0.4737], ["N", 1.0, 0.3333, 0.4737], ["Ga", 0.1667, 0.6667, 0.432], ["Ga", 0.3333, 1.0, 0.432], ["Ga", 0.1667, 0.1667, 0.432], ["Ga", 0.3333, 0.5, 0.432], ["Ga", 0.5, 0.8333, 0.432], ["Ga", 0.5, 0.3333, 0.432], ["Ga", 0.6667, 0.6667, 0.432], ["Ga", 0.8333, 1.0, 0.432], ["Ga", 0.6667, 0.1667, 0.432], ["Ga", 0.8333, 0.5, 0.432], ["Ga", 0.0, 0.8333, 0.432], ["Ga", 1.0, 0.3333, 0.432], ["N", 0.0, 0.5, 0.4184], ["N", 0.1667, 0.8333, 0.4184], ["N", 0.0, 0.0, 0.4184], ["N", 0.1667, 0.3333, 0.4184], ["N", 0.3333, 0.6667, 0.4184], ["N", 0.3333, 0.1667, 0.4184], ["N", 0.5, 0.5, 0.4184], ["N", 0.6667, 0.8333, 0.4184], ["N", 0.5, 0.0, 0.4184], ["N", 0.6667, 0.3333, 0.4184], ["N", 0.8333, 0.6667, 0.4184], ["N", 0.8333, 0.1667, 0.4184], ["Ga", 0.0, 0.5, 0.3766], ["Ga", 0.1667, 0.8333, 0.3766], ["Ga", 0.0, 0.0, 0.3766], ["Ga", 0.1667, 0.3333, 0.3766], ["Ga", 0.3333, 0.6667, 0.3766], ["Ga", 0.3333, 0.1667, 0.3766], ["Ga", 0.5, 0.5, 0.3766], ["Ga", 0.6667, 0.8333, 0.3766], ["Ga", 0.5, 0.0, 0.3766], ["Ga", 0.6667, 0.3333, 0.3766], ["Ga", 0.8333, 0.6667, 0.3766], ["Ga", 0.8333, 0.1667, 0.3766], ["N", 0.1667, 0.6667, 0.363], ["N", 0.3333, 1.0, 0.363], ["N", 0.1667, 0.1667, 0.363], ["N", 0.3333, 0.5, 0.363], ["N", 0.5, 0.8333, 0.363], ["N", 0.5, 0.3333, 0.363], ["N", 0.6667, 0.6667, 0.363], ["N", 0.8333, 1.0, 0.363], ["N", 0.6667, 0.1667, 0.363], ["N", 0.8333, 0.5, 0.363], ["N", 0.0, 0.8333, 0.363], ["N", 1.0, 0.3333, 0.363], ["H", 0.3333, 1.0, 0.3412], ["H", 0.1667, 0.1667, 0.3412], ["H", 0.3333, 0.5, 0.3412], ["H", 0.5, 0.8333, 0.3412], ["H", 0.6667, 0.6667, 0.3412], ["H", 0.6667, 0.1667, 0.3412], ["H", 0.8333, 0.5, 0.3412], ["H", 0.0, 0.8333, 0.3412], ["H", 1.0, 0.3333, 0.3412], ["Ga", 0.0057, 0.5018, 0.0026], ["Ga", 0.1687, 0.8315, 0.0006], ["Ga", 0.0042, 0.9982, 0.0004], ["Ga", 0.1665, 0.3336, 0.9981], ["Ga", 0.3386, 0.6681, 0.0004], ["Ga", 0.3337, 0.1658, 0.0003], ["Ga", 0.5001, 0.4999, 0.0009], ["Ga", 0.6707, 0.8357, 0.9994], ["Ga", 0.5023, 0.9997, 0.9988], ["Ga", 0.6693, 0.3335, 0.9994], ["Ga", 0.8317, 0.6655, 0.9985], ["Ga", 0.8357, 0.165, 0.0003], ["N", 0.1726, 0.6682, 0.0146], ["N", 0.3359, 0.9998, 0.0132], ["N", 0.1685, 0.1675, 0.0135], ["N", 0.3329, 0.4994, 0.0137], ["N", 0.5044, 0.8359, 0.0137], ["N", 0.503, 0.3328, 0.0136], ["N", 0.6677, 0.6678, 0.0133], ["N", 0.837, 0.9998, 0.0137], ["N", 0.668, 0.1664, 0.0131], ["N", 0.8344, 0.5007, 0.0131], ["N", 0.9998, 0.8291, 0.0139], ["N", 0.001, 0.3312, 0.0142], ["Ga", 0.168, 0.6673, 0.0557], ["Ga", 0.334, 0.0, 0.055], ["Ga", 0.1669, 0.1672, 0.0549], ["Ga", 0.3326, 0.4996, 0.055], ["Ga", 0.5008, 0.834, 0.055], ["Ga", 0.5006, 0.3331, 0.0551], ["Ga", 0.6672, 0.6672, 0.055], ["Ga", 0.8338, 0.9999, 0.0551], ["Ga", 0.6667, 0.1665, 0.0548], ["Ga", 0.833, 0.5003, 0.055], ["Ga", 0.9997, 0.8324, 0.0551], ["Ga", 0.0005, 0.3324, 0.0554], ["N", 0.0, 0.5, 0.069], ["N", 0.1667, 0.8333, 0.069], ["N", 0.0, 0.0, 0.069], ["N", 0.1667, 0.3333, 0.069], ["N", 0.3333, 0.6667, 0.069], ["N", 0.3333, 0.1667, 0.069], ["N", 0.5, 0.5, 0.069], ["N", 0.6667, 0.8333, 0.069], ["N", 0.5, 0.0, 0.069], ["N", 0.6667, 0.3333, 0.069], ["N", 0.8333, 0.6667, 0.069], ["N", 0.8333, 0.1667, 0.069], ["Ga", 0.0, 0.5, 0.1107], ["Ga", 0.1667, 0.8333, 0.1107], ["Ga", 0.0, 0.0, 0.1107], ["Ga", 0.1667, 0.3333, 0.1107], ["Ga", 0.3333, 0.6667, 0.1107], ["Ga", 0.3333, 0.1667, 0.1107], ["Ga", 0.5, 0.5, 0.1107], ["Ga", 0.6667, 0.8333, 0.1107], ["Ga", 0.5, 0.0, 0.1107], ["Ga", 0.6667, 0.3333, 0.1107], ["Ga", 0.8333, 0.6667, 0.1107], ["Ga", 0.8333, 0.1667, 0.1107], ["N", 0.1667, 0.6667, 0.1244], ["N", 0.3333, 1.0, 0.1244], ["N", 0.1667, 0.1667, 0.1244], ["N", 0.3333, 0.5, 0.1244], ["N", 0.5, 0.8333, 0.1244], ["N", 0.5, 0.3333, 0.1244], ["N", 0.6667, 0.6667, 0.1244], ["N", 0.8333, 1.0, 0.1244], ["N", 0.6667, 0.1667, 0.1244], ["N", 0.8333, 0.5, 0.1244], ["N", 0.0, 0.8333, 0.1244], ["N", 1.0, 0.3333, 0.1244], ["Ga", 0.1667, 0.6667, 0.1661], ["Ga", 0.3333, 1.0, 0.1661], ["Ga", 0.1667, 0.1667, 0.1661], ["Ga", 0.3333, 0.5, 0.1661], ["Ga", 0.5, 0.8333, 0.1661], ["Ga", 0.5, 0.3333, 0.1661], ["Ga", 0.6667, 0.6667, 0.1661], ["Ga", 0.8333, 1.0, 0.1661], ["Ga", 0.6667, 0.1667, 0.1661], ["Ga", 0.8333, 0.5, 0.1661], ["Ga", 0.0, 0.8333, 0.1661], ["Ga", 1.0, 0.3333, 0.1661], ["N", 0.0, 0.5, 0.1797], ["N", 0.1667, 0.8333, 0.1797], ["N", 0.0, 0.0, 0.1797], ["N", 0.1667, 0.3333, 0.1797], ["N", 0.3333, 0.6667, 0.1797], ["N", 0.3333, 0.1667, 0.1797], ["N", 0.5, 0.5, 0.1797], ["N", 0.6667, 0.8333, 0.1797], ["N", 0.5, 0.0, 0.1797], ["N", 0.6667, 0.3333, 0.1797], ["N", 0.8333, 0.6667, 0.1797], ["N", 0.8333, 0.1667, 0.1797], ["Ga", 0.0, 0.5, 0.2214], ["Ga", 0.1667, 0.8333, 0.2214], ["Ga", 0.0, 0.0, 0.2214], ["Ga", 0.1667, 0.3333, 0.2214], ["Ga", 0.3333, 0.6667, 0.2214], ["Ga", 0.3333, 0.1667, 0.2214], ["Ga", 0.5, 0.5, 0.2214], ["Ga", 0.6667, 0.8333, 0.2214], ["Ga", 0.5, 0.0, 0.2214], ["Ga", 0.6667, 0.3333, 0.2214], ["Ga", 0.8333, 0.6667, 0.2214], ["Ga", 0.8333, 0.1667, 0.2214], ["N", 0.1667, 0.6667, 0.2351], ["N", 0.3333, 1.0, 0.2351], ["N", 0.1667, 0.1667, 0.2351], ["N", 0.3333, 0.5, 0.2351], ["N", 0.5, 0.8333, 0.2351], ["N", 0.5, 0.3333, 0.2351], ["N", 0.6667, 0.6667, 0.2351], ["N", 0.8333, 1.0, 0.2351], ["N", 0.6667, 0.1667, 0.2351], ["N", 0.8333, 0.5, 0.2351], ["N", 0.0, 0.8333, 0.2351], ["N", 1.0, 0.3333, 0.2351], ["H", 0.3333, 1.0, 0.2568], ["H", 0.1667, 0.1667, 0.2568], ["H", 0.3333, 0.5, 0.2568], ["H", 0.5, 0.8333, 0.2568], ["H", 0.6667, 0.6667, 0.2568], ["H", 0.6667, 0.1667, 0.2568], ["H", 0.8333, 0.5, 0.2568], ["H", 0.0, 0.8333, 0.2568], ["H", 1.0, 0.3333, 0.2568], ["In", 0.8381, 0.5047, 0.6629], ["O", 0.8232, 0.5066, 0.8529], ["In", 0.0601, 0.0104, 0.8808], ["O", 0.1522, 0.5017, 0.6861], ["In", 0.0042, 0.3045, 0.6608], ["O", 0.4266, 0.928, 0.8455], ["O", 0.1673, 0.2017, 0.7508], ["Hf", 0.7509, 0.8278, 0.7749], ["O", 0.1647, 0.3337, 0.9591], ["O", 0.3677, 0.3638, 0.6918], ["O", 0.9658, 0.0232, 0.7907], ["O", 0.3195, 0.0942, 0.7368], ["In", 0.2982, 0.9255, 0.8795], ["In", 0.322, 0.3287, 0.9396], ["In", 0.7761, 0.5198, 0.7724], ["In", 0.6067, 0.4044, 0.8703], ["In", 0.1117, 0.6397, 0.7761], ["O", 0.4419, 0.4416, 0.7539], ["In", 0.0095, 0.5726, 0.8789], ["O", 0.0349, 0.4409, 0.8487], ["O", 0.8183, 0.7013, 0.7975], ["O", 0.1516, 0.509, 0.9008], ["In", 0.9387, 0.7435, 0.7243], ["O", 0.851, 0.6798, 0.6373], ["O", 0.4905, 0.4943, 0.9621], ["O", 0.2708, 0.3981, 0.8685], ["O", 0.5163, 0.0011, 0.6386], ["In", 0.3584, 0.6107, 0.8824], ["O", 0.3368, 0.1684, 0.9608], ["O", 0.6743, 0.0051, 0.6895], ["O", 0.9995, 0.9748, 0.9617], ["O", 0.727, 0.6469, 0.7443], ["In", 0.7004, 0.1286, 0.7681], ["O", 0.3101, 0.1419, 0.7988], ["In", 0.4332, 0.2572, 0.7641], ["O", 0.5033, 0.5028, 0.6376], ["O", 0.5055, 0.001, 0.9586], ["O", 0.5284, 0.1884, 0.6886], ["In", 0.5496, 0.5371, 0.7174], ["O", 0.3326, 0.8232, 0.6878], ["Hf", 0.1704, 0.6777, 0.664], ["O", 0.8763, 0.8653, 0.911], ["O", 0.9291, 0.915, 0.7412], ["In", 0.8694, 0.024, 0.9365], ["O", 0.2229, 0.353, 0.8031], ["O", 0.6397, 0.3023, 0.7711], ["O", 0.51, 0.6612, 0.6875], ["O", 0.5232, 0.6778, 0.9132], ["O", 0.2781, 0.0946, 0.8559], ["O", 0.1791, 0.3529, 0.6371], ["In", 0.3551, 0.0095, 0.7008], ["In", 0.517, 0.8458, 0.6653], ["O", 0.6754, 0.3407, 0.6378], ["In", 0.6414, 0.5766, 0.9315], ["O", 0.8205, 0.6677, 0.9586], ["O", 0.8581, 0.3468, 0.6848], ["O", 0.3428, 0.7859, 0.906], ["Hf", 0.4905, 0.8277, 0.815], ["In", 0.1774, 0.6524, 0.9376], ["O", 0.9265, 0.512, 0.8001], ["O", 0.5373, 0.7067, 0.7834], ["O", 0.0766, 0.166, 0.8506], ["O", 0.7013, 0.6027, 0.8886], ["In", 0.9081, 0.7135, 0.8361], ["Hf", 0.0043, 0.8182, 0.9369], ["In", 0.9923, 0.4182, 0.7214], ["O", 0.9315, 0.5527, 0.7405], ["O", 0.3298, 0.6717, 0.6394], ["In", 0.3425, 0.5325, 0.7782], ["O", 0.3572, 0.696, 0.9611], ["In", 0.6836, 0.6839, 0.6601], ["O", 0.0129, 0.5163, 0.6378], ["Hf", 0.5152, 0.8447, 0.9357], ["Hf", 0.0222, 0.8774, 0.6601], ["O", 0.6455, 0.2413, 0.8472], ["In", 0.6816, 0.1284, 0.8823], ["In", 0.6754, 0.1645, 0.6642], ["O", 0.0943, 0.7649, 0.8569], ["O", 0.5279, 0.0161, 0.7943], ["In", 0.4912, 0.3187, 0.6608], ["O", 0.8339, 0.1816, 0.6361], ["O", 0.9992, 0.9991, 0.6351], ["O", 0.8551, 0.8269, 0.6871], ["O", 0.6831, 0.9638, 0.9054], ["O", 0.8842, 0.2234, 0.7418], ["O", 0.9967, 0.6446, 0.9179], ["O", 0.8515, 0.1774, 0.8563], ["In", 0.6949, 0.7908, 0.8813], ["O", 0.2975, 0.6886, 0.7978], ["O", 0.1629, 0.9961, 0.6898], ["In", 0.1254, 0.0054, 0.768], ["O", 0.1032, 0.8107, 0.7591], ["O", 0.4942, 0.3538, 0.9133], ["O", 0.5138, 0.7328, 0.8527], ["O", 0.8788, 0.8782, 0.8535], ["O", 0.3335, 0.1671, 0.6379], ["O", 0.1431, 0.4768, 0.7568], ["In", 0.8368, 0.0119, 0.7136], ["In", 0.1949, 0.1844, 0.7082], ["O", 0.7069, 0.952, 0.7506], ["O", 0.6729, 0.8563, 0.96], ["In", 0.4491, 0.1082, 0.8253], ["O", 0.4875, 0.3689, 0.8351], ["O", 0.1511, 0.8101, 0.9618], ["O", 0.0146, 0.1787, 0.6936], ["O", 0.0303, 0.1598, 0.9068], ["O", 0.7012, 0.9093, 0.8105], ["O", 0.6668, 0.5079, 0.6843], ["O", 0.4962, 0.0938, 0.899], ["Hf", 0.8531, 0.3521, 0.8295], ["O", 0.6793, 0.3296, 0.9591], ["In", 0.3353, 0.4998, 0.6636], ["In", 0.8646, 0.3482, 0.9424], ["In", 0.0411, 0.2534, 0.7741], ["O", 0.161, 0.9454, 0.9084], ["O", 0.8665, 0.222, 0.8001], ["In", 0.4972, 0.1742, 0.938], ["In", 0.8863, 0.0507, 0.8283], ["Hf", 0.0536, 0.3084, 0.8788], ["O", 0.6485, 0.8187, 0.6364], ["Hf", 0.2819, 0.2717, 0.8355], ["O", 0.8402, 0.1658, 0.9606], ["O", 0.0248, 0.5005, 0.964], ["O", 0.1526, 0.8199, 0.6376], ["O", 0.0112, 0.6871, 0.6853], ["O", 0.8647, 0.319, 0.8998]]}, "structure_after_r2scan": {"lattice_angstrom": [[9.567, 5.524, 0.0], [-9.567, 5.524, 0.0], [0.0, 0.0, 46.912]], "sites_fractional": [["Ga", 0.0011, 0.5007, 0.598], ["Ga", 0.1669, 0.8346, 0.5978], ["Ga", 0.9992, 0.0032, 0.5965], ["Ga", 0.1681, 0.3337, 0.5977], ["Ga", 0.3339, 0.668, 0.5984], ["Ga", 0.3312, 0.1659, 0.5997], ["Ga", 0.5, 0.4998, 0.5976], ["Ga", 0.6653, 0.8346, 0.5978], ["Ga", 0.4992, 0.0003, 0.5995], ["Ga", 0.666, 0.3328, 0.5976], ["Ga", 0.836, 0.6687, 0.5968], ["Ga", 0.8311, 0.1665, 0.5974], ["N", 0.1676, 0.6675, 0.5847], ["N", 0.3332, 0.9999, 0.5851], ["N", 0.1675, 0.1686, 0.584], ["N", 0.3346, 0.5025, 0.5847], ["N", 0.4981, 0.8336, 0.5846], ["N", 0.4998, 0.3335, 0.5846], ["N", 0.6677, 0.6673, 0.5846], ["N", 0.8306, 0.0003, 0.5839], ["N", 0.6642, 0.1664, 0.5843], ["N", 0.8341, 0.5002, 0.5846], ["N", 0.0013, 0.8348, 0.5838], ["N", 0.0007, 0.3343, 0.5845], ["Ga", 0.1671, 0.667, 0.5429], ["Ga", 0.3338, 0.0004, 0.5434], ["Ga", 0.1675, 0.1672, 0.5428], ["Ga", 0.3335, 0.5006, 0.5429], ["Ga", 0.4996, 0.8337, 0.543], ["Ga", 0.4996, 0.3329, 0.543], ["Ga", 0.6667, 0.6668, 0.5428], ["Ga", 0.8328, 0.0, 0.5426], ["Ga", 0.6659, 0.1662, 0.5429], ["Ga", 0.8334, 0.4998, 0.5428], ["Ga", 0.0006, 0.8337, 0.5425], ["Ga", 0.0002, 0.3334, 0.5429], ["N", 0.0, 0.5, 0.5291], ["N", 0.1667, 0.8333, 0.5291], ["N", 0.0, 0.0, 0.5291], ["N", 0.1667, 0.3333, 0.5291], ["N", 0.3333, 0.6667, 0.5291], ["N", 0.3333, 0.1667, 0.5291], ["N", 0.5, 0.5, 0.5291], ["N", 0.6667, 0.8333, 0.5291], ["N", 0.5, 0.0, 0.5291], ["N", 0.6667, 0.3333, 0.5291], ["N", 0.8333, 0.6667, 0.5291], ["N", 0.8333, 0.1667, 0.5291], ["Ga", 0.0, 0.5, 0.4874], ["Ga", 0.1667, 0.8333, 0.4874], ["Ga", 0.0, 0.0, 0.4874], ["Ga", 0.1667, 0.3333, 0.4874], ["Ga", 0.3333, 0.6667, 0.4874], ["Ga", 0.3333, 0.1667, 0.4874], ["Ga", 0.5, 0.5, 0.4874], ["Ga", 0.6667, 0.8333, 0.4874], ["Ga", 0.5, 0.0, 0.4874], ["Ga", 0.6667, 0.3333, 0.4874], ["Ga", 0.8333, 0.6667, 0.4874], ["Ga", 0.8333, 0.1667, 0.4874], ["N", 0.1667, 0.6667, 0.4737], ["N", 0.3333, 1.0, 0.4737], ["N", 0.1667, 0.1667, 0.4737], ["N", 0.3333, 0.5, 0.4737], ["N", 0.5, 0.8333, 0.4737], ["N", 0.5, 0.3333, 0.4737], ["N", 0.6667, 0.6667, 0.4737], ["N", 0.8333, 1.0, 0.4737], ["N", 0.6667, 0.1667, 0.4737], ["N", 0.8333, 0.5, 0.4737], ["N", 0.0, 0.8333, 0.4737], ["N", 1.0, 0.3333, 0.4737], ["Ga", 0.1667, 0.6667, 0.432], ["Ga", 0.3333, 1.0, 0.432], ["Ga", 0.1667, 0.1667, 0.432], ["Ga", 0.3333, 0.5, 0.432], ["Ga", 0.5, 0.8333, 0.432], ["Ga", 0.5, 0.3333, 0.432], ["Ga", 0.6667, 0.6667, 0.432], ["Ga", 0.8333, 1.0, 0.432], ["Ga", 0.6667, 0.1667, 0.432], ["Ga", 0.8333, 0.5, 0.432], ["Ga", 0.0, 0.8333, 0.432], ["Ga", 1.0, 0.3333, 0.432], ["N", 0.0, 0.5, 0.4184], ["N", 0.1667, 0.8333, 0.4184], ["N", 0.0, 0.0, 0.4184], ["N", 0.1667, 0.3333, 0.4184], ["N", 0.3333, 0.6667, 0.4184], ["N", 0.3333, 0.1667, 0.4184], ["N", 0.5, 0.5, 0.4184], ["N", 0.6667, 0.8333, 0.4184], ["N", 0.5, 0.0, 0.4184], ["N", 0.6667, 0.3333, 0.4184], ["N", 0.8333, 0.6667, 0.4184], ["N", 0.8333, 0.1667, 0.4184], ["Ga", 0.0, 0.5, 0.3766], ["Ga", 0.1667, 0.8333, 0.3766], ["Ga", 0.0, 0.0, 0.3766], ["Ga", 0.1667, 0.3333, 0.3766], ["Ga", 0.3333, 0.6667, 0.3766], ["Ga", 0.3333, 0.1667, 0.3766], ["Ga", 0.5, 0.5, 0.3766], ["Ga", 0.6667, 0.8333, 0.3766], ["Ga", 0.5, 0.0, 0.3766], ["Ga", 0.6667, 0.3333, 0.3766], ["Ga", 0.8333, 0.6667, 0.3766], ["Ga", 0.8333, 0.1667, 0.3766], ["N", 0.1667, 0.6667, 0.363], ["N", 0.3333, 1.0, 0.363], ["N", 0.1667, 0.1667, 0.363], ["N", 0.3333, 0.5, 0.363], ["N", 0.5, 0.8333, 0.363], ["N", 0.5, 0.3333, 0.363], ["N", 0.6667, 0.6667, 0.363], ["N", 0.8333, 1.0, 0.363], ["N", 0.6667, 0.1667, 0.363], ["N", 0.8333, 0.5, 0.363], ["N", 0.0, 0.8333, 0.363], ["N", 1.0, 0.3333, 0.363], ["H", 0.3333, 1.0, 0.3412], ["H", 0.1667, 0.1667, 0.3412], ["H", 0.3333, 0.5, 0.3412], ["H", 0.5, 0.8333, 0.3412], ["H", 0.6667, 0.6667, 0.3412], ["H", 0.6667, 0.1667, 0.3412], ["H", 0.8333, 0.5, 0.3412], ["H", 0.0, 0.8333, 0.3412], ["H", 1.0, 0.3333, 0.3412], ["Ga", 0.0023, 0.5006, 0.0028], ["Ga", 0.1651, 0.8308, 0.0006], ["Ga", 0.0008, 0.998, 0.0005], ["Ga", 0.1637, 0.3329, 0.9983], ["Ga", 0.3349, 0.6671, 0.0004], ["Ga", 0.3305, 0.1648, 0.0007], ["Ga", 0.4971, 0.4992, 0.0011], ["Ga", 0.6665, 0.8345, 0.9993], ["Ga", 0.4993, 0.999, 0.9993], ["Ga", 0.6658, 0.3327, 0.9997], ["Ga", 0.8286, 0.665, 0.999], ["Ga", 0.8327, 0.1647, 0.0004], ["N", 0.1694, 0.6675, 0.0145], ["N", 0.3328, 0.9986, 0.0133], ["N", 0.1654, 0.1667, 0.0136], ["N", 0.3302, 0.499, 0.0137], ["N", 0.5011, 0.8348, 0.0137], ["N", 0.5, 0.3323, 0.0136], ["N", 0.6646, 0.6674, 0.0133], ["N", 0.8334, 0.9988, 0.0135], ["N", 0.6654, 0.1658, 0.0133], ["N", 0.8316, 0.5, 0.0132], ["N", 0.997, 0.829, 0.0139], ["N", 0.9986, 0.3305, 0.0142], ["Ga", 0.1677, 0.6673, 0.0557], ["Ga", 0.3336, 0.9998, 0.0551], ["Ga", 0.1664, 0.1671, 0.0551], ["Ga", 0.3323, 0.4996, 0.0552], ["Ga", 0.5004, 0.8338, 0.0551], ["Ga", 0.5002, 0.3331, 0.0553], ["Ga", 0.6668, 0.6673, 0.0551], ["Ga", 0.8333, 0.9998, 0.0551], ["Ga", 0.6664, 0.1665, 0.055], ["Ga", 0.8326, 0.5003, 0.0551], ["Ga", 0.9993, 0.8325, 0.0552], ["Ga", 0.0003, 0.3323, 0.0554], ["N", 0.0, 0.5, 0.069], ["N", 0.1667, 0.8333, 0.069], ["N", 0.0, 0.0, 0.069], ["N", 0.1667, 0.3333, 0.069], ["N", 0.3333, 0.6667, 0.069], ["N", 0.3333, 0.1667, 0.069], ["N", 0.5, 0.5, 0.069], ["N", 0.6667, 0.8333, 0.069], ["N", 0.5, 0.0, 0.069], ["N", 0.6667, 0.3333, 0.069], ["N", 0.8333, 0.6667, 0.069], ["N", 0.8333, 0.1667, 0.069], ["Ga", 0.0, 0.5, 0.1107], ["Ga", 0.1667, 0.8333, 0.1107], ["Ga", 0.0, 0.0, 0.1107], ["Ga", 0.1667, 0.3333, 0.1107], ["Ga", 0.3333, 0.6667, 0.1107], ["Ga", 0.3333, 0.1667, 0.1107], ["Ga", 0.5, 0.5, 0.1107], ["Ga", 0.6667, 0.8333, 0.1107], ["Ga", 0.5, 0.0, 0.1107], ["Ga", 0.6667, 0.3333, 0.1107], ["Ga", 0.8333, 0.6667, 0.1107], ["Ga", 0.8333, 0.1667, 0.1107], ["N", 0.1667, 0.6667, 0.1244], ["N", 0.3333, 1.0, 0.1244], ["N", 0.1667, 0.1667, 0.1244], ["N", 0.3333, 0.5, 0.1244], ["N", 0.5, 0.8333, 0.1244], ["N", 0.5, 0.3333, 0.1244], ["N", 0.6667, 0.6667, 0.1244], ["N", 0.8333, 1.0, 0.1244], ["N", 0.6667, 0.1667, 0.1244], ["N", 0.8333, 0.5, 0.1244], ["N", 0.0, 0.8333, 0.1244], ["N", 1.0, 0.3333, 0.1244], ["Ga", 0.1667, 0.6667, 0.1661], ["Ga", 0.3333, 1.0, 0.1661], ["Ga", 0.1667, 0.1667, 0.1661], ["Ga", 0.3333, 0.5, 0.1661], ["Ga", 0.5, 0.8333, 0.1661], ["Ga", 0.5, 0.3333, 0.1661], ["Ga", 0.6667, 0.6667, 0.1661], ["Ga", 0.8333, 1.0, 0.1661], ["Ga", 0.6667, 0.1667, 0.1661], ["Ga", 0.8333, 0.5, 0.1661], ["Ga", 0.0, 0.8333, 0.1661], ["Ga", 1.0, 0.3333, 0.1661], ["N", 0.0, 0.5, 0.1797], ["N", 0.1667, 0.8333, 0.1797], ["N", 0.0, 0.0, 0.1797], ["N", 0.1667, 0.3333, 0.1797], ["N", 0.3333, 0.6667, 0.1797], ["N", 0.3333, 0.1667, 0.1797], ["N", 0.5, 0.5, 0.1797], ["N", 0.6667, 0.8333, 0.1797], ["N", 0.5, 0.0, 0.1797], ["N", 0.6667, 0.3333, 0.1797], ["N", 0.8333, 0.6667, 0.1797], ["N", 0.8333, 0.1667, 0.1797], ["Ga", 0.0, 0.5, 0.2214], ["Ga", 0.1667, 0.8333, 0.2214], ["Ga", 0.0, 0.0, 0.2214], ["Ga", 0.1667, 0.3333, 0.2214], ["Ga", 0.3333, 0.6667, 0.2214], ["Ga", 0.3333, 0.1667, 0.2214], ["Ga", 0.5, 0.5, 0.2214], ["Ga", 0.6667, 0.8333, 0.2214], ["Ga", 0.5, 0.0, 0.2214], ["Ga", 0.6667, 0.3333, 0.2214], ["Ga", 0.8333, 0.6667, 0.2214], ["Ga", 0.8333, 0.1667, 0.2214], ["N", 0.1667, 0.6667, 0.2351], ["N", 0.3333, 1.0, 0.2351], ["N", 0.1667, 0.1667, 0.2351], ["N", 0.3333, 0.5, 0.2351], ["N", 0.5, 0.8333, 0.2351], ["N", 0.5, 0.3333, 0.2351], ["N", 0.6667, 0.6667, 0.2351], ["N", 0.8333, 1.0, 0.2351], ["N", 0.6667, 0.1667, 0.2351], ["N", 0.8333, 0.5, 0.2351], ["N", 0.0, 0.8333, 0.2351], ["N", 1.0, 0.3333, 0.2351], ["H", 0.3333, 1.0, 0.2568], ["H", 0.1667, 0.1667, 0.2568], ["H", 0.3333, 0.5, 0.2568], ["H", 0.5, 0.8333, 0.2568], ["H", 0.6667, 0.6667, 0.2568], ["H", 0.6667, 0.1667, 0.2568], ["H", 0.8333, 0.5, 0.2568], ["H", 0.0, 0.8333, 0.2568], ["H", 1.0, 0.3333, 0.2568], ["In", 0.8327, 0.5012, 0.6626], ["O", 0.8064, 0.5034, 0.8527], ["In", 0.0433, 0.0052, 0.8808], ["O", 0.1457, 0.498, 0.6865], ["In", 0.9985, 0.3033, 0.6606], ["O", 0.4114, 0.9243, 0.8456], ["O", 0.1546, 0.1974, 0.7505], ["Hf", 0.7353, 0.8236, 0.7748], ["O", 0.16, 0.3315, 0.9593], ["O", 0.3604, 0.3596, 0.692], ["O", 0.9499, 0.0198, 0.7905], ["O", 0.3076, 0.0882, 0.7366], ["In", 0.2832, 0.9207, 0.8796], ["In", 0.3172, 0.327, 0.9399], ["In", 0.7608, 0.5156, 0.772], ["In", 0.592, 0.4021, 0.8704], ["In", 0.0957, 0.6342, 0.776], ["O", 0.4299, 0.4391, 0.7538], ["In", 0.9909, 0.5678, 0.8792], ["O", 0.0172, 0.4369, 0.8488], ["O", 0.8006, 0.6964, 0.7974], ["O", 0.1343, 0.5021, 0.901], ["In", 0.9248, 0.7387, 0.7237], ["O", 0.8454, 0.6747, 0.6371], ["O", 0.4851, 0.4922, 0.9622], ["O", 0.2541, 0.3932, 0.8687], ["O", 0.5103, 0.9973, 0.6385], ["In", 0.3431, 0.606, 0.8827], ["O", 0.3299, 0.166, 0.9612], ["O", 0.6654, 0.0022, 0.6897], ["O", 0.9905, 0.9735, 0.9617], ["O", 0.7136, 0.6438, 0.7441], ["In", 0.6865, 0.1263, 0.7683], ["O", 0.2931, 0.1369, 0.7987], ["In", 0.4158, 0.2523, 0.764], ["O", 0.498, 0.4992, 0.6376], ["O", 0.4979, 0.9984, 0.959], ["O", 0.5213, 0.1845, 0.6887], ["In", 0.5387, 0.5314, 0.7171], ["O", 0.3259, 0.8193, 0.6881], ["Hf", 0.1653, 0.6741, 0.6641], ["O", 0.8624, 0.8601, 0.9112], ["O", 0.9144, 0.911, 0.7412], ["In", 0.8559, 0.0191, 0.9368], ["O", 0.2074, 0.349, 0.803], ["O", 0.6229, 0.2979, 0.7718], ["O", 0.5029, 0.6576, 0.6874], ["O", 0.5092, 0.6729, 0.9132], ["O", 0.2669, 0.0931, 0.8557], ["O", 0.1735, 0.3493, 0.637], ["In", 0.3463, 0.006, 0.7002], ["In", 0.5109, 0.842, 0.6652], ["O", 0.67, 0.3374, 0.6377], ["In", 0.635, 0.5791, 0.9317], ["O", 0.8132, 0.668, 0.9591], ["O", 0.8495, 0.3426, 0.6848], ["O", 0.328, 0.7801, 0.9059], ["Hf", 0.4745, 0.8227, 0.8152], ["In", 0.1655, 0.6491, 0.9377], ["O", 0.9104, 0.5095, 0.8003], ["O", 0.5215, 0.7025, 0.7831], ["O", 0.0617, 0.1615, 0.8506], ["O", 0.6882, 0.6001, 0.8885], ["In", 0.8918, 0.7097, 0.8358], ["Hf", 0.995, 0.8171, 0.9373], ["In", 0.9809, 0.4147, 0.7212], ["O", 0.9168, 0.5472, 0.7405], ["O", 0.3247, 0.6684, 0.6395], ["In", 0.3274, 0.5282, 0.7778], ["O", 0.3475, 0.6937, 0.961], ["In", 0.6774, 0.6788, 0.6599], ["O", 0.008, 0.5113, 0.6379], ["Hf", 0.503, 0.8425, 0.9357], ["Hf", 0.0154, 0.8717, 0.6596], ["O", 0.6284, 0.2375, 0.8472], ["In", 0.665, 0.1224, 0.8819], ["In", 0.6685, 0.1613, 0.6639], ["O", 0.0765, 0.7618, 0.8574], ["O", 0.5131, 0.0118, 0.7945], ["In", 0.4864, 0.316, 0.6608], ["O", 0.8285, 0.1778, 0.6362], ["O", 0.9936, 0.9943, 0.635], ["O", 0.8494, 0.8189, 0.6869], ["O", 0.6693, 0.9593, 0.905], ["O", 0.8706, 0.2192, 0.7417], ["O", 0.9824, 0.6406, 0.9183], ["O", 0.836, 0.1739, 0.856], ["In", 0.6802, 0.7865, 0.8813], ["O", 0.2815, 0.6834, 0.7979], ["O", 0.1536, 0.9912, 0.6895], ["In", 0.1094, 0.0005, 0.7678], ["O", 0.0853, 0.8048, 0.7599], ["O", 0.4862, 0.3478, 0.913], ["O", 0.4979, 0.7285, 0.8527], ["O", 0.8631, 0.8741, 0.8533], ["O", 0.3293, 0.1648, 0.6379], ["O", 0.1288, 0.4728, 0.7567], ["In", 0.8277, 0.015, 0.7144], ["In", 0.1852, 0.1798, 0.7078], ["O", 0.6923, 0.9496, 0.7508], ["O", 0.6615, 0.8519, 0.9598], ["In", 0.4331, 0.1036, 0.825], ["O", 0.4721, 0.3693, 0.8353], ["O", 0.1424, 0.8088, 0.9618], ["O", 0.0059, 0.1778, 0.694], ["O", 0.0117, 0.1546, 0.9066], ["O", 0.6852, 0.9042, 0.8105], ["O", 0.6601, 0.5032, 0.6846], ["O", 0.48, 0.0799, 0.9], ["Hf", 0.8365, 0.349, 0.8294], ["O", 0.6713, 0.3272, 0.9593], ["In", 0.3292, 0.4957, 0.6633], ["In", 0.8559, 0.3463, 0.9422], ["In", 0.0271, 0.2485, 0.7738], ["O", 0.1483, 0.9442, 0.9081], ["O", 0.8527, 0.2201, 0.8001], ["In", 0.4897, 0.171, 0.9382], ["In", 0.8706, 0.0467, 0.8283], ["Hf", 0.0367, 0.3041, 0.879], ["O", 0.6448, 0.8163, 0.6366], ["Hf", 0.2675, 0.2684, 0.8355], ["O", 0.8316, 0.1644, 0.9607], ["O", 0.0163, 0.4971, 0.964], ["O", 0.147, 0.8152, 0.6377], ["O", 0.0058, 0.6818, 0.6857], ["O", 0.8469, 0.3169, 0.8993]]}, "definitions": "The barrier for holes is the channel's valence edge less the insulator's, and that for electrons is the insulator's conduction edge less the channel's. By our own rule, the glass's valence edge passes over one filled level for every 20 anions, which in oxides usually puts it 0.2 to 0.7 eV under the highest, and with nitrogen can put it further. Its conduction edge passes over up to as many empty levels that are spread over fewer than ten atoms.", "run_times": ["r²SCAN and HSE06 on the channel's crystal (4 atoms): 11 s on 16 vCPUs (Intel Xeon).", "melt, quench and vibrations of the glass with PET-MAD, 6 runs (117 atoms): 931 to 2,139 s each on 4 vCPUs (AMD EPYC, Intel Xeon).", "r²SCAN relaxation of the glass in the DFT code, 6 runs (117 atoms): 132 to 347 s each on 16 vCPUs (AMD EPYC, Intel Xeon).", "levels of the glass in the DFT code, once with HSE06 and twice with dielectric-dependent PBE0, 6 runs (117 atoms): 385 to 1,039 s each on 16 vCPUs (AMD EPYC, Intel Xeon).", "melt and quench of the insulator on the channel with PET-MAD, 10 runs (294 atoms): 788 to 3,379 s each on 16 vCPUs (AMD EPYC, Intel Xeon).", "r²SCAN relaxation of the stack in the DFT code, 10 runs (384 atoms): 342 to 1,810 s each on 16 vCPUs (AMD EPYC, Intel Xeon)."]}